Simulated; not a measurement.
{"material": "amorphous P₀.₇Hf₀.₃O₂.₃₅ on GaN", "family": "amorphous insulators on GaN and silicon carbide", "design": {"channel": "GaN", "host": "P", "guest": "Hf", "share": 0.3, "nitrogen": 0}, "what": "one cell of amorphous P₀.₇Hf₀.₃O₂.₃₅", "formula": "Hf10O75P22", "method": "Quenched from the melt with the learned potential PET-MAD, which also gave the vibrations, and relaxed with its cell in r²SCAN (our DFT code). The gap with vibrations is from one snapshot, so its difference from the gap at rest is noisy. A gap is at Γ. It passes over one filled level for every 20 anions, and up to as many empty ones that are spread over fewer than ten atoms. The optical permittivity is from r²SCAN in VASP.", "check_against_measurements": {"summary": "Barriers for holes were compared with 18 photoemission values from three groups, mostly of simple oxides on GaN. A change of insulator within one group's values was 0.63 eV off, against 1.03 eV for predicting no change, but among the metal oxides alone it was hardly better than predicting no change. Barriers for electrons failed the same check (1.6 eV off, no better than no change), and oxynitrides, the interface's own dipole and the other properties are unchecked.", "properties": {"barrier for holes": {"bar": "missed, with an error in a change of 0.63 eV, where 0.5 was allowed and predicting no change gives 1.03", "least_change_taken_as_resolved": "0.65 eV"}}, "failed": {"barrier for electrons": "an error in a change of 1.63 eV, against a bar of 0.50 and 1.60 for predicting no change"}}, "known_limit": "Against 12 measured cases on GaN and SiC, ten of this method's conduction edges were within about 0.8 eV, as often high as low. MgO's was about 3 eV too low, and that of an oxide of Al and Ti 1.5 eV too high. So a change in the barrier for electrons between insulators was no better than predicting none.", "caveats": ["By our own rule, a cell is partly crystallised if its cations' strongest Bragg peak is over half a perfect crystal's. Glassy ones have 0.15 to 0.4 of it, and some lie between.", "The hybrid's gaps of these glasses can miss those of real films by about 2 eV either way. Silica's is 9.9 eV against a measured 8.9 (Afanas'ev and Stesmans, 2000), and MgO's barriers on GaN are 2.3 eV for holes and 0.1 for electrons, against a measured 1.2 and 2.8 (Supardan and colleagues, 2019)."], "quench_ps": 14.1, "partly_crystallised": false, "density_g_cm3": 3.084, "optical_permittivity_zz": 2.102, "gap_ev": {"r2scan": 5.324, "hse06": 6.512, "dielectric_dependent_pbe0": 9.604, "dielectric_dependent_pbe0_with_vibrations": 9.528}, "cations": {"Hf": {"anions_around": 5.9, "median_bond_angstrom": 2.076}, "P": {"anions_around": 4.0, "median_bond_angstrom": 1.53}}, "largest_force_left_ev_angstrom": 0.027, "structure_from_learned_potential": {"lattice_angstrom": [[12.563, 0.0, 0.0], [0.0, 12.563, 0.0], [0.0, 0.0, 12.563]], "sites_fractional": [["Hf", 0.9431, 0.2026, 0.1923], ["O", 0.7009, 0.2978, 0.3571], ["O", 0.4783, 0.2519, 0.8988], ["Hf", 0.4656, 0.8342, 0.5449], ["O", 0.2962, 0.4973, 0.7092], ["O", 0.7668, 0.5048, 0.2839], ["O", 0.6017, 0.129, 0.6063], ["O", 0.4562, 0.9235, 0.0441], ["O", 0.1814, 0.7323, 0.2374], ["O", 0.5612, 0.7962, 0.8359], ["O", 0.9151, 0.684, 0.2603], ["O", 0.1929, 0.4361, 0.1703], ["O", 0.8334, 0.4034, 0.4637], ["O", 0.4519, 0.1434, 0.4527], ["P", 0.1839, 0.8433, 0.1911], ["Hf", 0.1708, 0.5733, 0.2469], ["O", 0.5936, 0.5067, 0.441], ["O", 0.2451, 0.6119, 0.5503], ["Hf", 0.6063, 0.1941, 0.4584], ["P", 0.531, 0.6797, 0.8591], ["O", 0.4156, 0.6686, 0.8079], ["Hf", 0.3068, 0.9464, 0.9822], ["P", 0.3279, 0.754, 0.7714], ["O", 0.9, 0.2394, 0.3642], ["O", 0.9251, 0.8998, 0.6156], ["O", 0.0523, 0.5685, 0.3468], ["O", 0.9483, 0.9121, 0.9913], ["P", 0.0494, 0.9625, 0.05], ["O", 0.7579, 0.8707, 0.3449], ["O", 0.7151, 0.5791, 0.6082], ["O", 0.3678, 0.8113, 0.6735], ["O", 0.8829, 0.0401, 0.3616], ["P", 0.8115, 0.8842, 0.6213], ["P", 0.3736, 0.0607, 0.4135], ["O", 0.3829, 0.0478, 0.291], ["O", 0.7638, 0.802, 0.535], ["O", 0.9077, 0.7301, 0.0654], ["O", 0.8232, 0.8954, 0.1475], ["O", 0.699, 0.6871, 0.3923], ["P", 0.6065, 0.6049, 0.6536], ["Hf", 0.6767, 0.8995, 0.8554], ["O", 0.7986, 0.408, 0.9285], ["Hf", 0.7439, 0.0122, 0.2609], ["P", 0.6357, 0.0244, 0.6512], ["P", 0.3325, 0.602, 0.4667], ["O", 0.257, 0.0983, 0.4224], ["O", 0.6059, 0.6088, 0.779], ["P", 0.9658, 0.1174, 0.4023], ["O", 0.3997, 0.701, 0.4631], ["O", 0.5417, 0.6427, 0.9677], ["P", 0.7026, 0.3909, 0.9895], ["P", 0.5149, 0.455, 0.5153], ["P", 0.9813, 0.666, 0.3799], ["O", 0.021, 0.0649, 0.1045], ["P", 0.2107, 0.5693, 0.6769], ["O", 0.2789, 0.0708, 0.1055], ["O", 0.7413, 0.9894, 0.5912], ["O", 0.5886, 0.843, 0.4431], ["O", 0.7785, 0.8262, 0.9586], ["O", 0.3064, 0.8283, 0.8633], ["O", 0.8136, 0.1271, 0.1713], ["O", 0.5522, 0.9369, 0.6384], ["O", 0.7669, 0.2196, 0.5183], ["O", 0.6121, 0.9732, 0.1688], ["O", 0.096, 0.5558, 0.6726], ["O", 0.2662, 0.8434, 0.1048], ["O", 0.1892, 0.9303, 0.2728], ["O", 0.6264, 0.9919, 0.9739], ["O", 0.3993, 0.496, 0.4896], ["P", 0.1824, 0.317, 0.1373], ["O", 0.6564, 0.2737, 0.0095], ["O", 0.8955, 0.6204, 0.4505], ["O", 0.5555, 0.7033, 0.6119], ["O", 0.5874, 0.427, 0.9473], ["O", 0.7044, 0.4413, 0.1072], ["O", 0.3404, 0.0781, 0.9077], ["O", 0.7626, 0.8461, 0.7277], ["O", 0.0472, 0.1345, 0.305], ["O", 0.864, 0.5493, 0.1185], ["O", 0.0702, 0.8673, 0.1329], ["O", 0.5023, 0.1129, 0.0775], ["O", 0.521, 0.3373, 0.5151], ["O", 0.8703, 0.3583, 0.1837], ["O", 0.4649, 0.3216, 0.0798], ["O", 0.2438, 0.2941, 0.0353], ["Hf", 0.7546, 0.5456, 0.4476], ["P", 0.7015, 0.8032, 0.4249], ["O", 0.6516, 0.0835, 0.3619], ["O", 0.1368, 0.9651, 0.9698], ["O", 0.6625, 0.0338, 0.7694], ["O", 0.3901, 0.9531, 0.4716], ["P", 0.5339, 0.314, 0.9833], ["O", 0.5348, 0.5019, 0.6319], ["P", 0.8, 0.2921, 0.4282], ["P", 0.8562, 0.8459, 0.047], ["P", 0.9398, 0.6436, 0.1478], ["Hf", 0.2279, 0.0897, 0.2606], ["O", 0.2297, 0.6873, 0.7422], ["O", 0.0641, 0.2901, 0.1233], ["O", 0.2846, 0.5754, 0.3582], ["O", 0.0514, 0.6084, 0.1294], ["Hf", 0.3645, 0.1819, 0.0192], ["O", 0.2287, 0.2498, 0.2286], ["O", 0.0071, 0.1248, 0.5091], ["P", 0.8033, 0.4564, 0.1826], ["P", 0.5484, 0.0006, 0.0694], ["O", 0.0333, 0.7654, 0.4061]]}, "structure_after_r2scan": {"lattice_angstrom": [[12.703, 0.575, -0.251], [0.575, 12.557, -0.435], [-0.251, -0.435, 12.419]], "sites_fractional": [["Hf", 0.9255, 0.1921, 0.1718], ["O", 0.6971, 0.2893, 0.356], ["O", 0.4328, 0.256, 0.9334], ["Hf", 0.4832, 0.8475, 0.563], ["O", 0.3342, 0.5026, 0.6646], ["O", 0.7815, 0.4965, 0.2716], ["O", 0.6107, 0.1314, 0.6112], ["O", 0.4546, 0.9125, 0.0564], ["O", 0.1451, 0.7377, 0.2167], ["O", 0.5734, 0.7932, 0.8407], ["O", 0.9077, 0.6694, 0.2472], ["O", 0.1896, 0.4261, 0.2028], ["O", 0.8343, 0.3933, 0.4604], ["O", 0.4595, 0.1547, 0.4551], ["P", 0.1732, 0.8476, 0.1931], ["Hf", 0.1722, 0.5808, 0.2413], ["O", 0.6114, 0.504, 0.4243], ["O", 0.2637, 0.6386, 0.5312], ["Hf", 0.612, 0.1953, 0.4617], ["P", 0.5584, 0.6767, 0.8581], ["O", 0.443, 0.6624, 0.8053], ["Hf", 0.3021, 0.9363, 0.9968], ["P", 0.3509, 0.751, 0.7724], ["O", 0.8957, 0.2249, 0.3558], ["O", 0.9364, 0.8864, 0.6308], ["O", 0.0688, 0.5876, 0.3492], ["O", 0.9519, 0.8872, 0.9812], ["P", 0.0394, 0.962, 0.0325], ["O", 0.7545, 0.8606, 0.3432], ["O", 0.7353, 0.5735, 0.6], ["O", 0.3888, 0.8145, 0.6846], ["O", 0.8873, 0.0249, 0.3613], ["P", 0.8244, 0.8758, 0.6288], ["P", 0.3826, 0.0706, 0.4314], ["O", 0.3817, 0.0312, 0.3108], ["O", 0.7823, 0.7967, 0.5327], ["O", 0.9048, 0.7114, 0.0496], ["O", 0.8435, 0.8862, 0.148], ["O", 0.6949, 0.6872, 0.3927], ["P", 0.6299, 0.6095, 0.6472], ["Hf", 0.6712, 0.9082, 0.846], ["O", 0.7024, 0.4178, 0.8985], ["Hf", 0.7502, 0.0001, 0.2613], ["P", 0.6548, 0.0347, 0.6662], ["P", 0.3501, 0.6306, 0.4486], ["O", 0.2662, 0.1153, 0.4422], ["O", 0.6351, 0.6069, 0.7728], ["P", 0.9681, 0.1046, 0.3853], ["O", 0.4167, 0.7241, 0.4631], ["O", 0.5783, 0.6368, 0.9643], ["P", 0.6374, 0.4102, 0.9895], ["P", 0.5308, 0.4681, 0.4955], ["P", 0.9733, 0.6728, 0.3725], ["O", 0.9903, 0.0744, 0.0577], ["P", 0.242, 0.5787, 0.6478], ["O", 0.2668, 0.059, 0.1255], ["O", 0.7519, 0.9847, 0.5987], ["O", 0.5998, 0.8593, 0.4609], ["O", 0.7725, 0.834, 0.9566], ["O", 0.3214, 0.82, 0.8722], ["O", 0.805, 0.1146, 0.1766], ["O", 0.5764, 0.9461, 0.6754], ["O", 0.7746, 0.2178, 0.5186], ["O", 0.6245, 0.9594, 0.1595], ["O", 0.1297, 0.5649, 0.6443], ["O", 0.2567, 0.8348, 0.11], ["O", 0.1941, 0.9207, 0.2911], ["O", 0.5969, 0.9925, 0.9657], ["O", 0.419, 0.5191, 0.4587], ["P", 0.1638, 0.3102, 0.1684], ["O", 0.6156, 0.2927, 0.0247], ["O", 0.902, 0.6139, 0.4376], ["O", 0.5826, 0.7163, 0.6161], ["O", 0.5113, 0.4404, 0.9873], ["O", 0.6788, 0.4691, 0.1002], ["O", 0.328, 0.0658, 0.9291], ["O", 0.7743, 0.842, 0.7306], ["O", 0.0357, 0.1099, 0.279], ["O", 0.8564, 0.5354, 0.0974], ["O", 0.0665, 0.906, 0.141], ["O", 0.4873, 0.1035, 0.1025], ["O", 0.5293, 0.3509, 0.5003], ["O", 0.8378, 0.3411, 0.1375], ["O", 0.433, 0.3193, 0.1237], ["O", 0.2131, 0.278, 0.0597], ["Hf", 0.7673, 0.5437, 0.436], ["P", 0.7064, 0.8037, 0.4278], ["O", 0.6544, 0.0786, 0.3622], ["O", 0.1313, 0.9507, 0.9613], ["O", 0.6929, 0.0525, 0.7836], ["O", 0.4073, 0.9765, 0.5053], ["P", 0.4876, 0.3215, 0.0202], ["O", 0.5508, 0.5208, 0.614], ["P", 0.7982, 0.2835, 0.4262], ["P", 0.8613, 0.8354, 0.0395], ["P", 0.9334, 0.6239, 0.1331], ["Hf", 0.2228, 0.0808, 0.2834], ["O", 0.2576, 0.6884, 0.7322], ["O", 0.0454, 0.3, 0.1618], ["O", 0.2999, 0.6155, 0.3355], ["O", 0.045, 0.5785, 0.121], ["Hf", 0.3451, 0.172, 0.0454], ["O", 0.2167, 0.2392, 0.2547], ["O", 0.0294, 0.1145, 0.4855], ["P", 0.7912, 0.4539, 0.1577], ["P", 0.5408, 0.9913, 0.0742], ["O", 0.9953, 0.7822, 0.4]]}, "run_times": ["r²SCAN and HSE06 on the channel's crystal in our DFT code (4 atoms): 11 s on 16 vCPUs (Intel Xeon).", "melt, quench and vibrations of the glass with PET-MAD, 6 runs (107 atoms): 994 to 3,502 s each on 4 vCPUs (AMD EPYC, Intel Xeon).", "r²SCAN relaxation of the glass in our DFT code, 6 runs (107 atoms): 301 to 985 s each on 16 vCPUs (AMD EPYC, Intel Xeon).", "levels of the glass in our DFT code, once with HSE06 and twice with dielectric-dependent PBE0, 6 runs (107 atoms): 343 to 1,251 s each on 16 vCPUs (AMD EPYC, Intel Xeon).", "melt and quench of the insulator on the channel with PET-MAD, 10 runs (291 atoms): 804 to 2,392 s each on 16 vCPUs (AMD EPYC, Intel Xeon).", "r²SCAN relaxation of the stack in our DFT code, 10 runs (381 atoms): 483 to 1,028 s each on 16 vCPUs (AMD EPYC, Intel Xeon)."]}